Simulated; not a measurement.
{"formula": "Li3TeI", "space_group": "P2_1/m", "property": "refractive index and optical absorption", "method": {"name": "r²SCAN+rVV10 by independent particles, moved to HSE06's gap, without excitons, local fields, phonons or spin–orbit coupling", "program": "dft", "known_error": "In our tests on 54 crystals with direct gaps over 1.2 eV, it missed the refractive index measured below the gap by 3% on average, while Abbe numbers were about a quarter too high, and absorption near the edge was often only half the measured."}, "notes": ["If p, d or f levels of Te and I form a band edge, spin–orbit coupling mixes them, which can brighten a weak or forbidden transition, though not one that parity forbids, and can shrink the spread between polarisations.", "The onsets share the error of HSE06's gap. In our tests on 150 semiconductors to which it gave 1 to 4 eV, HSE06 missed the measured gap by 0.3 eV on average, and was up to about 1 eV too narrow in ionic ones.", "The remaining notes are on the crystal's structure and ground state.", "The gap in r²SCAN+rVV10 is typically 20 to 30% too narrow, by our tests.", "With spin–orbit coupling a gap in r²SCAN+rVV10 is usually too narrow, so it needn't be nearer the real one than the gap without."], "caution": "Some of these results are doubtful; see the notes after them.", "structure": {"cell": {"a": 7.745, "b": 4.563, "c": 7.972, "beta": 106.61}, "sites": [["Li", "2e", 0.108, 0.25, 0.1303], ["Li", "2e", 0.3682, 0.25, 0.8875], ["Li", "2e", 0.6331, 0.25, 0.6217], ["Te", "2e", 0.7432, 0.25, 0.9757], ["I", "2e", 0.2523, 0.25, 0.5113]], "relaxed_in": "r²SCAN+rVV10", "starting_structure": "a calculated one from the Alexandria database"}, "values": {"refractive_index_at_long_wavelengths": 1.99, "electronic_permittivity": 3.96, "refractive_index_at_589_nm": 2.07, "refractive_index_at_589_nm_by_polarisation": {"at 6° from c": 2.05, "nearly perpendicular to the bc plane": 2.07, "along b": 2.07}, "birefringence_at_long_wavelengths": 0.018, "birefringence_at_589_nm": 0.024, "abbe_number": 19, "onset_of_direct_absorption_at_1_per_μm_eV": 4.16, "onset_above_band_gap_eV": 0.53, "onset_of_direct_absorption_at_10_per_μm_eV": 4.69, "direct_absorption_at_589_nm_per_μm": 0, "efficiency_of_an_ideal_solar_cell_0.5_μm_thick_by_direct_absorption_percent": 0.0}, "ground_state": {"method": "r²SCAN+rVV10", "program": "dft", "energy_above_hull_meV_per_atom": 37, "magnetic_order": "none"}, "notes_on_the_results": {"notes": ["Every transition is moved up by 0.40 eV, which makes the least direct gap 3.65 eV, as in HSE06. The band gap in HSE06 is 3.63 eV, and without phonons nothing is absorbed between the two.", "The transition across r²SCAN+rVV10's least direct gap, at Γ, is forbidden or nearly so: its Kane energy 2|p|²/m is under 0.01 eV. The first transition at that point whose mean Kane energy is 1 eV or more lies 0.42 eV higher.", "Direct absorption that is under 1 per μm, but can still matter in a thick piece, begins at the least direct gap of 3.65 eV.", "Some polarisation reaches 1 per μm at 4.09 eV, and at 4.50 eV all of them do, a spread of 0.41 eV. The first polarisation lies at 5° from a and the last perpendicular to the ab plane, 85° apart.", "Up to 11 eV, the mean ε₂, smoothed by 0.1 eV, has peaks of 9.6 at 6.1 eV and 8.4 at 6.9 eV.", "Spin–orbit coupling, which is left out, narrows the least direct gap by 0.27 eV, and may move the onsets by as much."]}, "run_times": {"this_property": ["HSE06 single point with band energies (10 atoms, 24 k-points, bands at 2 k-points): 11 s on 16 vCPUs (Intel Xeon).", "r²SCAN+rVV10 single point with independent-particle optics (10 atoms, 60 k-points, 30-point k-mesh for the optics, 91 bands, k·p interpolation between the k-points): 56 s on 4 vCPUs (Intel Xeon).", "r²SCAN+rVV10 single point with independent-particle optics (10 atoms, 60 k-points, 1 k-point for the optics, 22 empty bands): 42 s on 4 vCPUs (Intel Xeon).", "Together these used 9.5 vCPU-minutes."]}}